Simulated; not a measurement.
{"formula": "CaLa2Pd2", "space_group": "P4/mbm", "property": "relaxed structure and formation energy", "method": {"name": "r²SCAN", "program": "dft", "known_error": "On alloys and other crystals with few anions or none in our tests, it missed measured formation enthalpies by 0.05 eV per atom and volumes by 1.5% on average. Its competing phases and elements may have used one too. Put on one zero, their energies agreed within 0.13 meV per atom in nine of ten, but about one magnetic run in fifty ended in another state."}, "notes": ["A learned potential took the relaxation's first steps, and DFT finished it. No distortion of lower symmetry was looked for, except any that an order of spins or orbitals brings, so the crystal may be unstable against one.", "The hull is built from a list of measured and predicted phases of these elements, in the same method. Most of those were relaxed by a learned potential and then loosely by DFT, which in a few left the potential's cell as it was.", "In our tests the cohesive energies of 22 transition metals missed by 0.4 eV per atom on average, and a compound carries its elements' errors in proportion.", "The states at the Fermi level are averaged over about 0.1 eV.", "The formation energy is relative to fcc Ca, double hcp La and fcc Pd (ferromagnetic in r²SCAN, unlike the real metal; the moments lower that metal by about 10 meV per Pd atom).", "Our list of phases has no other structure of this formula, so none was compared."], "values": {"formation_energy_eV_per_atom": -0.669, "energy_above_hull_meV_per_atom": 12, "cohesive_energy_eV_per_atom": 4.3, "band_gap_eV": 0.0, "states_at_fermi_level_per_eV_per_atom": 0.81, "unenhanced_sommerfeld_coefficient_mJ_per_K2_per_mol_of_atoms": 1.92, "density_g_per_cm3": 6.5, "volume_Å3_per_atom": 27.11, "magnetic_order": "none", "dimensions_of_bonding": 3, "is_polar": false, "nearest_neighbours_Å": {"Pd–Pd": 2.99, "La–Pd": 3.14, "Ca–Pd": 3.16}, "neighbours": {"Ca": "4 Pd at 3.16 Å and 8 La at 3.67 Å", "La": "6 Pd (2 at 3.14 and 4 at 3.17 Å), 4 Ca at 3.67 Å and 1 La at 3.71 Å", "Pd": "1 Pd at 2.99 Å, 6 La (2 at 3.14 and 4 at 3.17 Å) and 2 Ca at 3.16 Å"}, "lowest_mixture_of_other_formulas": [{"formula": "LaPd", "space_group": "Cmcm", "share_of_atoms": 0.52, "formation_energy_eV_per_atom": -0.844, "structure_is_from": "the Materials Project"}, {"formula": "Ca5Pd2", "space_group": "C2/c", "share_of_atoms": 0.28, "formation_energy_eV_per_atom": -0.484, "structure_is_from": "the Materials Project"}, {"formula": "La7Pd3", "space_group": "P6_3mc", "share_of_atoms": 0.2, "formation_energy_eV_per_atom": -0.534, "structure_is_from": "the Materials Project"}], "energy_above_that_mixture_meV_per_atom": 12}, "structure": {"cell": {"a": 8.066, "c": 4.167}, "sites": [["Ca", "2a", 0, 0, 0], ["La", "4h", 0.1628, 0.6628, 0.5], ["Pd", "4g", 0.3689, 0.8689, 0]], "relaxed_in": "r²SCAN", "before_relaxation": {"source": "a calculated one from the Alexandria database", "space_group": "P4/mbm", "cell": {"a": 8.101, "c": 4.152}, "sites": [["Ca", "2a", 0, 0, 0], ["La", "4h", 0.1624, 0.6624, 0.5], ["Pd", "4g", 0.3675, 0.8675, 0]]}}, "notes_on_the_results": {"notes": ["The relaxed crystal is itself among the listed phases, one from OQMD.", "No lower state came from starting with parallel or opposed spins."]}, "run_times": {"relaxation_and_ground_state": ["The learned potential PET-MAD, first guess at the structure, which DFT may not use (10 atoms): 12 s on 4 vCPUs (AMD EPYC).", "r²SCAN single point, 15 runs: from 11 s (10 atoms, 108 k-points, light settings) to 61 s (20 atoms, 54 k-points, spin-polarised, light settings) on 4 vCPUs (AMD EPYC), summing to 8.2 min.", "r²SCAN single point (20 atoms, 54 k-points, spin-polarised, light settings): 24 s on 16 vCPUs (AMD EPYC).", "r²SCAN relaxation (10 atoms, 160 k-points, 5 steps): 13 s on 16 vCPUs (AMD EPYC).", "r²SCAN single point with band energies (10 atoms, 160 k-points, bands at 103 k-points): 15 s on 16 vCPUs (AMD EPYC).", "Together these used 47 vCPU-minutes."]}}